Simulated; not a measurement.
{"material": "amorphous Ta₆₀Si₄₀ oxide", "nominal_atomic_percent": {"O": 69.7, "Si": 12.12, "Ta": 18.18}, "how_its_cells_were_made": "The learned potential PET-MAD-S 1.6 cooled 6 melts of about 99 atoms (starting temperature 4300 to 4500 K) at 96 to 99 K/ps, with its pressure corrected to DFT's, to 45% of their starting temperature, and then to 300 K in a few ps. VASP, in r²SCAN+rVV10 without spin, then relaxed each glass's atoms and volume at 0 K. Springs kept the hot anions from pairing. So fast a quench leaves more disorder than a real glass has, and the composition may really crystallise or unmix.", "cell": "Number 4 of 6. One cell's values scatter about the glass's.", "atoms_in_the_cell": {"O": 69, "Si": 12, "Ta": 18}, "structure": {"method": "A learned potential's quench, last relaxed in r²SCAN+rVV10 by our DFT code.", "cubic_cell_side_angstrom": 11.014, "positions_angstrom": {"O": [[9.86, 1.11, 1.52], [5.44, 9.02, 0.8], [10.55, 1.88, 4.77], [1.51, 3.39, 5.8], [6.1, 2.62, 9.29], [0.93, 7.78, 3.23], [2.56, 9.45, 4.15], [0.85, 7.79, 6.02], [1.69, 0.75, 5.7], [2.11, 5.56, 4.61], [10.9, 0.96, 10.29], [2.21, 0.76, 8.8], [4.87, 4.6, 2.72], [8.05, 5.19, 1.94], [2.33, 1.1, 0.36], [6.37, 1.62, 2.07], [2.26, 3.41, 9.06], [6.9, 0.08, 10.66], [0.72, 10.05, 1.58], [3.58, 7.8, 5.96], [8.19, 3.67, 8.42], [4.58, 4.73, 9.69], [4.07, 4.28, 5.73], [6.36, 10.3, 4.98], [3.77, 7.23, 3.39], [1.67, 0.96, 3.07], [2.08, 7.81, 8.31], [7.89, 2.3, 0.15], [0.65, 7.51, 0.75], [8.02, 6.06, 8.08], [2.42, 5.2, 1.75], [4.07, 10.87, 6.0], [8.81, 3.47, 3.73], [9.06, 9.91, 0.18], [6.78, 7.11, 3.16], [5.7, 6.46, 7.93], [4.55, 2.63, 0.85], [9.72, 8.61, 2.37], [2.38, 9.73, 10.44], [10.58, 5.94, 8.13], [3.18, 5.66, 7.84], [8.24, 0.91, 3.91], [4.25, 8.38, 9.35], [10.65, 5.05, 2.58], [0.11, 8.39, 9.48], [4.57, 0.62, 3.39], [7.3, 7.66, 5.71], [0.74, 3.1, 0.93], [5.64, 9.0, 7.23], [10.51, 3.48, 9.38], [6.28, 0.54, 7.3], [7.11, 8.61, 9.34], [7.91, 7.62, 0.83], [5.7, 6.22, 0.95], [10.18, 5.48, 10.93], [6.16, 3.63, 7.04], [7.47, 5.1, 10.24], [5.85, 2.77, 4.46], [4.53, 0.28, 10.16], [8.64, 1.03, 8.84], [8.35, 2.2, 6.11], [3.24, 7.47, 0.63], [6.42, 5.31, 5.07], [0.1, 1.89, 7.36], [3.08, 2.98, 3.76], [8.85, 6.0, 4.32], [9.25, 8.38, 7.46], [7.42, 9.88, 2.28], [1.96, 5.72, 10.19]], "Si": [[8.98, 2.15, 4.61], [2.99, 4.85, 9.24], [7.11, 6.49, 1.66], [5.65, 3.99, 5.54], [2.88, 0.22, 10.15], [5.55, 10.4, 6.39], [0.71, 1.98, 5.86], [7.33, 6.54, 4.57], [2.68, 4.09, 4.93], [9.13, 4.93, 3.13], [0.27, 8.53, 1.97], [8.5, 9.0, 1.4]], "Ta": [[9.35, 4.98, 9.33], [4.0, 6.29, 1.86], [0.0, 7.7, 7.76], [4.74, 2.8, 2.78], [8.99, 0.76, 10.81], [0.7, 4.91, 1.01], [1.93, 7.92, 10.3], [5.63, 9.51, 10.17], [6.34, 4.75, 8.82], [3.96, 7.4, 7.69], [2.15, 7.48, 4.62], [6.04, 1.77, 10.99], [6.64, 0.16, 3.33], [0.83, 2.14, 9.04], [0.77, 0.95, 1.47], [2.96, 0.14, 4.43], [7.43, 7.8, 7.63], [7.47, 1.97, 7.75]]}}, "density": {"method": "The volume that VASP's r²SCAN+rVV10 gave after the learned potential's quench.", "known_error": "It was 4% from the measured density (root mean square) in 45 oxide glasses and dense films.", "g_per_cm3": 5.84}, "thermal_conductivity": {"method": "Calculated by the harmonic theory of Allen and Feldman, in r²SCAN+rVV10 without spin, by our plane-wave PAW DFT code. That relaxed the cell's atoms again at its volume, to 0.003 eV/Å, and found its force constants by perturbation theory, at 500 eV and Γ. They were interpolated to 4×4×4 wavevectors, with the long-ranged forces of the Born charges. A mode's diffusivity sums its couplings to the others by the heat flux, and we gave that sum's delta function a Gaussian's standard deviation of 1.3 meV, which is four spacings of the lower half of the modes. The modes have Bose–Einstein statistics, and the structure is frozen at every temperature. Anharmonicity, the long free paths of sound waves, any electrons' heat and a film's interfaces are left out.", "known_error": "It usually reads low, and it failed its check on films. For about 55 bulk oxide glasses at room temperature, it gave a median 0.8 of the measured value, and 0.65 to 1.1 for eight in ten. About a quarter of those were measured as diffusivities, which we multiplied by our own heat capacities. For 19 oxide and nitride films the median was 0.8 too, but that range was 0.5 to 1.6, and it predicted the changes between one laboratory's films no better than assuming none. In–Zn and In–Ga–Zn oxides read 0.45 to 0.75, and no oxide of Hf or Zr could be checked. Other temperatures are nearly unchecked, and the cold values can be much lower still, as Si₃N₄'s was at 100 K.", "at_300_k_w_per_m_k": 0.713, "along_x_y_and_z_at_300_k_w_per_m_k": [0.833, 0.656, 0.651], "by_temperature_w_per_m_k": {"100 K": 0.385, "150 K": 0.51, "200 K": 0.598, "250 K": 0.663, "300 K": 0.713, "400 K": 0.783, "500 K": 0.826, "600 K": 0.854}}, "dielectric_response": {"method": "Perturbation theory in r²SCAN+rVV10 by our DFT code, on a shifted 2×2×2 mesh, with the ions' part from the harmonic modes at Γ. One soft mode can dominate that part in a cell.", "known_error": "These weren't themselves checked against measurements. In 356 oxide cells both constants were a median 2% above those of a method in VASP, whose static constant erred by about 25% against measured oxides. That one was 1.6 to 1.8 times too high for five of nine films with much La or Zr, and only 0.4 to 0.6 of the four highest measured constants, those of Nb₂O₅, SrTa₂O₆, LaLuO₃ and a bismuth borate.", "electronic_dielectric_constant": 3.54, "static_dielectric_constant": 11.5, "mean_born_charges_e": {"O": -2.18, "Si": 3.85, "Ta": 5.78}}, "run_times": ["r²SCAN+rVV10 relaxation, perturbation theory with a field and Allen–Feldman sums in our DFT code (99 atoms): 503 s on 16 vCPUs (AMD EPYC)."]}